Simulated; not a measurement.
{"formula": "PtIn4", "space_group": "P4/mmm", "property": "plasma frequency and Fermi velocity", "method": {"name": "r²SCAN", "program": "The DFT code and BoltzTraP2 26.3.1", "known_error": "In our tests on 28 metals, its plasma frequencies missed the measured ones by 13% in the median and were mostly too high, most of all in the magnets Fe and FeSn, at 1.7 and 2.6 times the measured."}, "notes": ["BoltzTraP2 interpolated the bands from 165 irreducible k-points. The sums over the Fermi surface are at 300 K, without spin–orbit coupling. The plasma frequency is Drude's, unscreened. All electrons are taken to have one mean free path λ, which isn't calculated. Correlations that make electrons heavier are left out."], "caution": "The crystal's structure or ground state is in some doubt; see the notes after the results.", "structure": {"cell": {"a": 4.527, "c": 6.056}, "sites": [["Pt", "1a", 0, 0, 0], ["In", "4i", 0, 0.5, 0.2618]], "relaxed_in": "r²SCAN", "starting_structure": "a calculated one, made by putting other elements into a structure from the Materials Project or the Crystallography Open Database and relaxing it with the learned potential PET-OMat"}, "values": {"plasma_frequency_eV": 6.88, "rms_fermi_velocity_1e5_m_per_s": 10.3, "resistivity_times_mean_free_path_1e-16_ohm_m2": 11.3, "lowest_plasma_frequency_eV": 6.75, "highest_plasma_frequency_eV": 7.12, "resistivity_times_mean_free_path_along_best_axis_1e-16_ohm_m2": 10.8, "resistivity_times_mean_free_path_along_worst_axis_1e-16_ohm_m2": 11.6}, "ground_state": {"method": "r²SCAN", "program": "dft", "energy_above_hull_meV_per_atom": 44, "magnetic_order": "none"}, "notes_on_the_results": {"notes": ["The plasma frequency is 6.75 eV in the ab plane and 7.12 along c, with a root mean square of 6.88. On their own k-mesh, these sums have 0.42 states per eV and atom at the Fermi level.", "The resistivity times λ is 11.6 × 10⁻¹⁶ Ω m² in the ab plane and 10.8 along c, with a harmonic mean of 11.3.", "The remaining notes are on the crystal's structure and ground state.", "The crystal's relaxation began in space group P4/nbm with 10 atoms in the primitive cell, and ended within 0.03 Å of the higher symmetry of space group P4/mmm.", "The crystal lies 44 meV per atom above another structure of this formula, one from our own calculations in space group R-3m."]}, "run_times": {"this_property": ["r²SCAN single point with band energies, 3 runs (5 atoms, 360 k-points): from 9 s (bands at 165 k-points) to 20 s (bands at 320 k-points) on 4 vCPUs (AMD EPYC), summing to 39 s.", "BoltzTraP2, band interpolation and Boltzmann transport, 2 runs (5 atoms, 5 bands): 9 s (165 irreducible k-points) and 10 s (72 irreducible k-points) on 4 vCPUs (AMD EPYC).", "Together these used 3.9 vCPU-minutes."]}}